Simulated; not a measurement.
{"reaction": "WCl5(SH) → WCl5 + SH", "what": "Loss of SH from pentachloro(sulfanyl)tungsten as a radical, in the gas", "ligands": {"SH": "sulfanyl"}, "about": "Each species is calculated as one uncharged molecule in vacuum, in its lowest form found, whatever its form in a real solid, liquid or vapour. Molecules are chosen to fill series, and some have never been made.", "series": ["Loss of X from WCl5X as a radical, in the gas"], "method": {"program": "The DFT code, in Gaussian basis sets, with all electrons and scalar relativity (X2C).", "structures": "Shapes, conformers and spins were searched with the learned potential OrbMol-v2. The lowest few of each spin were then relaxed in PBE0-D3(BJ), which also gave the harmonic vibrations. That used x2c-TZVPPall on C and H, and the energies' basis on other atoms.", "energies": "Single points on those structures, each with a search for lower electronic states, in x2c-TZVPPall (quadruple zeta from K on) with added diffuse functions, and with no counterpoise correction. Open shells are unrestricted, and so is a singlet where that lowers it. Each species has the spin that is lowest in ωB97M-V, which is the main method. ωB97M(2) is a double hybrid. Its second-order term can fail badly for a partly filled d shell, above all in the first row.", "CCSD(T)": "On restricted Hartree–Fock orbitals, in x2c-TZVPPall, plus MP2's change on going to x2c-QZVPPall with added diffuse functions. Hf to Hg instead have cc-pwCVTZ-PP and cc-pwCVQZ-PP, with core potentials. The valence is correlated, with any shells just under it, and the rest is frozen. It isn't extrapolated to a complete basis.", "thermal_terms": "An ideal gas at 1 bar, of rigid rotors with PBE0-D3(BJ)'s unscaled harmonic vibrations. The entropy of modes under about 100 cm⁻¹ is damped by Grimme's formula. Only one conformer counts, so entropies and free energies of floppy molecules are rough. All the methods share these terms, and the spin–orbit shift.", "charges_and_bond_orders": "Intrinsic charges and spin populations come from the DFT code's own form of intrinsic atomic orbitals, and bond orders are Wiberg–Mayer indices in similar orbitals.", "spin_orbit_coupling": "Its shift is that of self-consistent two-component PBE0, in a triple-zeta basis with spin–orbit core potentials on heavy atoms. A light degenerate radical has its first-order lowering instead, and a free F, Cl or Br atom has its hydride's shift plus that lowering (an atom's from the DFT code's built-in PBE atom)."}, "check_against_measurements": "This reaction counts as unchecked, as the check had too few cases like it. On 30 measured transition metals' bond enthalpies (nearly all to F, Cl or methyl, and none of them to Zr or Hf), ωB97M-V is off by a mean of 18 kJ/mol (4.8%), and passes the marks that were set beforehand.", "check_of_the_search": "Of 139 random reactions that were searched again, with 2.5 times the effort and other random starts, 0 of 263 species and 2 of 32 saddles came out over 4 kJ/mol lower. The largest fall in a barrier was 41 kJ/mol (13%). The reaction enthalpies moved by a mean of 0.1 kJ/mol (0.04%). That leaves out 1 whose repeat hadn't ended.", "doubts": ["WCl5 has a degenerate ground state, whose spin–orbit lowering (about 13 kJ/mol to first order) is treated only roughly, and may be missed in part or wholly. Every method shares that error."], "products_less_reactants": {"enthalpy_at_298_K_kJ_per_mol": {"ωB97M-V": 113.4, "PBE0-D3(BJ)": 145.0, "r²SCAN-D4": 161.9, "ωB97M(2)": 144.5, "CCSD(T)": 137.0}, "agreement": "The 5 values agree on its sign. They span 48 kJ/mol, or 43% of ωB97M-V's.", "its_parts_kJ_per_mol": {"ωB97M-V electronic energy": 131.3, "spin–orbit shift": -11.2, "PBE0-D3(BJ) zero-point energy": -10.9, "heating to 298 K": 4.3}, "PBE0-D3(BJ)_entropy_at_298_K_J_per_mol_K": 155, "ωB97M-V_Gibbs_energy_at_1_bar_kJ_per_mol": {"298 K": 67, "500 K": 36, "700 K": 6}, "D3(BJ)_dispersion's_part_of_PBE0's_value_kJ_per_mol": 15.7}, "the_broken_bond_in_PBE0-D3(BJ)": {"ligand": "SH", "distances_Å": {"W–S": 2.365}, "bond_order": 1.08, "relaxed_force_constant_N_per_m": 208, "ligand's_intrinsic_charge_e": -0.09, "ligand's_Bader_charge_e": -0.26, "electronic_energy_to_part_the_unrelaxed_fragments_kJ_per_mol": 240, "their_relaxation_afterwards_kJ_per_mol": {"the rest": -76, "the ligand": 0}}, "ceilings_on_the_rate": {"method": "A rough ceiling, as no path was searched: the equilibrium constant, times the rate at which the two products would rejoin if every collision of hard spheres 5 Å across did so, and at most kT/h. A barrier to rejoining, a change of spin or the need to line up makes the real rate lower, perhaps by powers of ten. It's the forward rate alone, in the high-pressure limit, so a small molecule at a reactor's pressure can be far slower, and a surface far faster. The rates aren't checked against measurements, and an error of 10 kJ/mol changes one 8-fold at 300 °C. The methods share their entropies, whose error can be tenfold too, and isn't in the spread.", "200 °C": {"log10_of_the_rate_per_s": {"ωB97M-V": 5.4, "PBE0-D3(BJ)": 1.9, "r²SCAN-D4": 0.0, "ωB97M(2)": 1.9, "CCSD(T)": 2.8}, "spread_across_methods_in_powers_of_ten": 5.3, "in_ωB97M-V": {"set_by": "the products' parting", "ΔH_kJ_per_mol": 113, "log10_of_the_prefactor_of_exp(−ΔH/RT)_per_s": 17.8}}, "300 °C": {"log10_of_the_rate_per_s": {"ωB97M-V": 7.5, "PBE0-D3(BJ)": 4.6, "r²SCAN-D4": 3.1, "ωB97M(2)": 4.7, "CCSD(T)": 5.4}, "spread_across_methods_in_powers_of_ten": 4.4, "in_ωB97M-V": {"set_by": "the products' parting", "ΔH_kJ_per_mol": 112, "log10_of_the_prefactor_of_exp(−ΔH/RT)_per_s": 17.7}}, "400 °C": {"log10_of_the_rate_per_s": {"ωB97M-V": 9.0, "PBE0-D3(BJ)": 6.5, "r²SCAN-D4": 5.2, "ωB97M(2)": 6.6, "CCSD(T)": 7.2}, "spread_across_methods_in_powers_of_ten": 3.8, "in_ωB97M-V": {"set_by": "the products' parting", "ΔH_kJ_per_mol": 112, "log10_of_the_prefactor_of_exp(−ΔH/RT)_per_s": 17.6}}}, "species": [{"species": "WCl5(SH)", "name": "pentachloro(sulfanyl)tungsten", "formula": "HCl5SW", "spin": "singlet", "starts_relaxed": {"by the learned potential": 24, "by DFT, until clearly higher": 3}, "in_PBE0-D3(BJ)": {"bonds_to_the_centre": [{"ligand": "Cl", "count": 2, "distances_Å": {"W–Cl": 2.269}, "bond_order": 0.97, "relaxed_force_constant_N_per_m": 227, "ligand's_intrinsic_charge_e": -0.22}, {"ligand": "Cl", "count": 1, "distances_Å": {"W–Cl": 2.306}, "bond_order": 0.87, "relaxed_force_constant_N_per_m": 205, "ligand's_intrinsic_charge_e": -0.27}, {"ligand": "Cl", "count": 2, "distances_Å": {"W–Cl": 2.293}, "bond_order": 0.9, "relaxed_force_constant_N_per_m": 210, "ligand's_intrinsic_charge_e": -0.26}, {"ligand": "SH", "count": 1, "distances_Å": {"W–S": 2.365}, "bond_order": 1.08, "relaxed_force_constant_N_per_m": 208, "ligand's_intrinsic_charge_e": -0.09}], "angles_degrees": {"Cl–W–Cl": [85, 90, 91, 96, 99, 165, 170], "Cl–W–S": [79, 86, 95, 175]}, "centre's_charge_e": {"intrinsic": 1.28, "Bader": 2.5}, "dipole_moment_D": 1.48, "highest_filled_level_eV": -8.22, "orbital_gap_eV": 3.28, "zero_point_energy_kJ_per_mol": 44.1, "entropy_at_298_K_J_per_mol_K": 447, "strongest_harmonic_infrared_bands_[cm⁻¹,km/mol]": [[150, 16], [160, 16], [173, 10], [369, 276], [379, 167]], "atoms_Å": "W 0.000 0.000 0.000; Cl 2.082 0.081 0.900; Cl -1.824 0.236 -1.333; Cl -1.051 -1.227 1.645; Cl -0.605 1.825 1.250; Cl 0.490 -2.037 -0.933; S 0.892 1.264 -1.788; H 2.167 1.402 -1.388"}}, {"species": "WCl5", "name": "tungsten pentachloride", "formula": "Cl5W", "spin": "doublet", "⟨S²⟩_in_ωB97M-V": 0.755, "starts_relaxed": {"by the learned potential": 16, "by DFT, until clearly higher": 6}, "in_PBE0-D3(BJ)": {"bonds_to_the_centre": [{"ligand": "Cl", "count": 2, "distances_Å": {"W–Cl": 2.3}, "bond_order": 0.88, "relaxed_force_constant_N_per_m": 226, "ligand's_intrinsic_charge_e": -0.32}, {"ligand": "Cl", "count": 2, "distances_Å": {"W–Cl": 2.233}, "bond_order": 1.04, "relaxed_force_constant_N_per_m": 250, "ligand's_intrinsic_charge_e": -0.21}, {"ligand": "Cl", "count": 1, "distances_Å": {"W–Cl": 2.219}, "bond_order": 1.07, "relaxed_force_constant_N_per_m": 264, "ligand's_intrinsic_charge_e": -0.18}], "angles_degrees": {"Cl–W–Cl": [89, 91, 116, 122, 177]}, "centre's_charge_e": {"intrinsic": 1.24, "Bader": 2.3}, "centre's_intrinsic_spin_population": 0.86, "dipole_moment_D": 0.67, "highest_filled_level_eV": -6.97, "orbital_gap_eV": 2.32, "zero_point_energy_kJ_per_mol": 17.0, "entropy_at_298_K_J_per_mol_K": 407, "strongest_harmonic_infrared_bands_[cm⁻¹,km/mol]": [[120, 22], [369, 156], [397, 149], [417, 9], [426, 81]], "atoms_Å": "W 0.000 0.000 0.000; Cl 0.737 0.326 -2.154; Cl -2.106 0.159 -0.725; Cl -0.787 -0.233 2.148; Cl 1.057 -1.947 0.122; Cl 0.979 1.917 0.596"}}, {"species": "SH", "name": "sulfanyl radical", "formula": "HS", "smiles": "[SH]", "spin": "doublet", "⟨S²⟩_in_ωB97M-V": 0.753}], "run_times": ["search over shapes, conformers and spins, with the learned potential OrbMol-v2, 3 runs (2 to 8 atoms): 11 to 25 s each on 4 vCPUs (AMD EPYC).", "PBE0-D3(BJ) relaxations and vibrations, in the DFT code (8 atoms): 848 s on 8 vCPUs (AMD EPYC).", "single points in four functionals, with PBE0's charges and bond orders, in the DFT code (8 atoms): 251 s on 8 vCPUs (AMD EPYC).", "PBE0-D3(BJ) relaxations and vibrations, in the DFT code, 2 runs (2 to 6 atoms): 5 to 1,772 s each on 4 vCPUs (AMD EPYC).", "single points in four functionals, with PBE0's charges and bond orders, in the DFT code, 2 runs (2 to 6 atoms): 8 to 186 s each on 4 vCPUs (AMD EPYC).", "PBE0 single points without and with spin–orbit coupling, in the DFT code, 3 runs (2 to 8 atoms): 4 to 89 s each on 4 vCPUs (AMD EPYC).", "CCSD(T) in a triple-zeta basis, and MP2 in a quadruple-zeta one, in the DFT code, 2 runs (6 to 8 atoms): 234 to 639 s each on 16 vCPUs (AMD EPYC).", "CCSD(T) in a triple-zeta basis, and MP2 in a quadruple-zeta one, in the DFT code (2 atoms): 4 s on 4 vCPUs (AMD EPYC).", "PBE0-D3(BJ) single points of the two unrelaxed fragments, in the DFT code (6 atoms): 55 s on 4 vCPUs (AMD EPYC)."]}